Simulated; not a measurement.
{"formula": "CrPaRuO6", "space_group": "P-31c", "property": "effective masses", "method": {"name": "r²SCAN+U without spin–orbit coupling or phonons, as the bare bands' conductivity masses, averaged over each edge's carriers at 300 K", "program": "The DFT code and BoltzTraP2 26.3.1", "known_error": "We have no test on magnets or on bands as narrow as its electrons', whose masses depend strongly on the functional and the U, and whose real carriers often hop as small polarons."}, "notes": ["A carrier's mass is the harmonic mean over directions.", "The distance to the next band is the least at one k-point, among the states within 0.1 eV of the edge.", "The masses are averaged over magnetic domains.", "A density-of-states mass is that of one band with both spins which would hold as many carriers.", "The moments are held in their order, which a real crystal may have lost at 300 K. Another order, even of nearly the same energy, can halve or double a heavy mass.", "These masses can depend strongly on the U, and with the same U two codes differed by a quarter in one of our tests. Real carriers in such a crystal may hop as small polarons, which are left out.", "In reality an actinide's 5f bands are much changed by spin–orbit coupling and by correlation, which are left out, so the figures for any edge that is made of them are only a rough guide.", "Coordinates of k are in the reciprocal axes of the conventional cell.", "The remaining notes are on the crystal's structure and ground state.", "Few compounds of Pa have been made, so a missing competing phase is likelier than usual.", "The magnetic orders were compared without spin–orbit coupling, which is strong on Ru, and can change which is lowest.", "r²SCAN+U can choose the wrong magnetic order, or give one to a crystal that really has none."], "caution": "Some of these results are doubtful; see the notes after them.", "values": {"electron_mass_mₑ": 6.1, "electron_masses_by_direction_mₑ": {"in the ab plane": 5.4, "along c": 8.2}, "electron_density_of_states_mass_mₑ": 6.4, "effective_density_of_conduction_states_at_300_K_per_cm3": 4.1e+20, "conduction_bottom_at": "near k = (0.2, 0.17, 0.31)", "distance_to_the_next_conduction_band_of_its_spin_eV": 0.0, "distance_to_the_conduction_bottom_of_the_other_spin_eV": 0.87, "hole_mass_mₑ": 2.7, "hole_masses_by_direction_mₑ": {"in the ab plane": 3.3, "along c": 1.9}, "hole_density_of_states_mass_mₑ": 2.3, "effective_density_of_valence_states_at_300_K_per_cm3": 8.5e+19, "valence_top_at": "near k = (0.28, 0.28, 0.36)", "distance_to_the_next_valence_band_of_its_spin_eV": 0.07, "distance_to_the_valence_top_of_the_other_spin_eV": 0.57}, "structure": {"cell": {"a": 5.266, "c": 8.619}, "sites": [["Cr", "2c", "1/3", "2/3", 0.25], ["Pa", "2d", "2/3", "1/3", 0.25], ["Ru", "2b", 0, 0, 0], ["O", "12i", 0.0273, 0.3371, 0.1251]], "relaxed_in": "r²SCAN+U (U = 1 eV on Cr)", "starting_structure": "a calculated one from the Alexandria database"}, "ground_state": {"method": "r²SCAN+U", "program": "dft", "energy_above_hull_meV_per_atom": 213, "magnetic_order": "ferrimagnetic", "kind_of_order_is_decided_in_this_method": false}, "notes_on_the_results": {"notes": ["The gap of these bands, 0.22 eV, is well under HSE06's, 1.62, but HSE06 can overstate the gaps of such compounds, so either may be the nearer.", "The real crystal may be a metal, without these band edges.", "The remaining notes are on the crystal's structure and ground state.", "The magnetic order is undecided, since the states that were compared may fill their orbitals differently.", "A distortion to a lower symmetry strains the crystal by up to 0.8% and shifts atoms by up to 0.02 Å, which is averaged out in the structure that is given.", "The crystal has moments on Ru, which has no U, and in our tests on such compounds so narrow a gap in r²SCAN+U was typically a seventh of HSE06's."]}, "run_times": {"this_property": ["r²SCAN+U single point with band energies, 6 runs (18 atoms, 180 k-points, spin-polarised): from 15 s (bands at 2 k-points) to 86 s (bands at 261 k-points) on 16 vCPUs, summing to 5.6 min.", "BoltzTraP2, band interpolation and Boltzmann transport (18 atoms, 6 bands, 579 irreducible k-points): 8 s on 4 vCPUs (Intel Xeon).", "Together these used 90 vCPU-minutes."]}}